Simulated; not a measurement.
{"formula": "MnFe2Rh", "space_group": "I-4m2", "property": "magnetic ground state among collinear orders", "method": {"name": "r²SCAN", "program": "dft", "known_error": "On metals of V to Ni other than oxides and halides in our tests, it told rightly whether a magnet has a net moment or is an antiferromagnet in 82 of 96, made strong magnets' net moments 14% too large on average, and gave moments to 13 of 22 that have no magnetic order. Its competing phases and elements may have used any of our builds. Put on one zero, their energies agreed within 0.13 meV per atom in nine of ten, but about one magnetic run in fifty ended in another state."}, "notes": ["The moments are spins alone, and a site's is that within a sphere whose radius is about 0.4 of its atom's shortest bond.", "A label such as Fe1 counts that element's sites, in the structure's order.", "Moments that are too large can reverse the polarisation's sign, as they do in iron.", "r²SCAN puts the magnetic metals Cr, Fe and Co too low in energy beside many of their compounds, so one that has been made can seem unstable, most of all where that element is among its competing phases.", "In our tests r²SCAN made most magnetic metals' net moments too large, a few by over half. A weak moment can be several times too large, and even a large one may not be real."], "caution": "Some of these results are doubtful; see the notes after them.", "values": {"magnetic_order": "ferrimagnetic", "kind_of_order_is_decided_in_this_method": true, "net_moment_μB_per_formula_unit": 2.26, "magnetisation_T": 0.51, "site_moments_μB": {"Mn": -3.66, "Fe1": 2.89, "Fe2": 2.93, "Rh": 0.39}, "spin_polarisation_at_fermi_level_percent": -66, "list_of_orders": [{"order": "the ground state's order (spins opposed in all of the Fe2–Mn pairs at 2.62 Å, none of the Fe1–Fe2 pairs at 2.62 Å and all of the Fe1–Mn pairs at 2.67 Å)", "energy_meV_per_magnetic_atom": -104}, {"order": "spins opposed in half of the Fe2–Mn pairs at 2.62 Å, half of the Fe1–Fe2 pairs at 2.62 Å and all of the Fe1–Mn pairs at 2.67 Å", "energy_meV_per_magnetic_atom": -49}, {"order": "parallel spins", "energy_meV_per_magnetic_atom": 0}]}, "structure": {"cell": {"a": 3.78, "c": 7.237}, "sites": [["Mn", "2a", 0, 0, 0], ["Fe", "2b", 0, 0, 0.5], ["Fe", "2c", 0, 0.5, 0.25], ["Rh", "2d", 0, 0.5, 0.75]], "relaxed_in": "r²SCAN", "starting_structure": "a calculated one from the Alexandria database"}, "ground_state": {"method": "r²SCAN", "program": "dft", "energy_above_hull_meV_per_atom": 157}, "notes_on_the_results": {"notes": ["By their coarse meshes of k-points, the list's energies can be several meV off.", "The polarisation is averaged over about 0.1 eV, and is negative since it favours the minority spin.", "Spins are opposed in all of the Fe2–Mn pairs at 2.62 Å and in all of the Fe1–Mn pairs at 2.67 Å.", "This is the lowest state found from 19 collinear starts. The list's distances and energies, per Mn or Fe atom, are from rougher runs with fewer k-points, on one structure close to the final one. With the two compared states relaxed and with the full k-points, this state lies 89 meV per Mn or Fe atom below parallel spins. The list leaves out further states, from +43 up."]}}